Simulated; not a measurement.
{"property": "core-level binding energies and their shifts (XPS)", "surface": "Si(100)-(2×1), with one H on each dimer atom", "species": "What this step leaves on the surface.", "step": "Ligand exchange on a hydrogen-ended face, on Si(100)-(2×1), with one H on each dimer atom: Hf(NEtMe)₄ binds at Si–H and loses NEtMe as HNEtMe", "equation": "Si–H* + Hf(NEtMe)₄ → Si–Hf(NEtMe)₃* + HNEtMe", "notation": "A star marks what is bound to the surface. NEtMe is ethylmethylamido.", "molecules": ["Hf(NEtMe)₄, tetrakis(ethylmethylamido)hafnium (TEMAH)", "HNEtMe, ethylmethylamine"], "structure_from": "r²SCAN+rVV10 in our DFT code relaxed it, after a search with a learned potential. In that functional the step's energy is -0.25 eV, where a negative one is downhill. That doesn't show that the step occurs, and the product may have lower forms.", "series": ["Core levels after a step on several surfaces: Hf(NEtMe)₄ binds at X–H and loses NEtMe as HNEtMe, changing the surface", "Core levels after a step on Si(100)-(2×1), with one H on each dimer atom: M(NEtMe)₄ binds at Si–H and loses NEtMe as HNEtMe, changing the central atom M", "Core levels after a step on Si(100)-(2×1), with one H on each dimer atom: HfL₄ binds at Si–H and loses L as HL, changing the ligand L"], "slab": "The slab was cut from the bulk crystal, with 7 atomic layers and an H-capped back. The lowest 2 layers and their H are held. Here its cell has 56 Si, 47 H, Hf, 9 C and 3 N in all, on 1.18 nm², which makes 0.85 of the added species per nm². This is the flat monohydride, whereas a wafer that was last cleaned in HF is rougher and richer in H.", "definition": "A binding energy is the energy that takes one electron out of that atom's core shell, with the other electrons relaxed and the nuclei held, as in the main line of an X-ray photoelectron spectrum (XPS). It counts from the clean face's vacuum level, with the substrate's own lines held where they are on the clean face, as spectra are aligned in practice. A measured spectrum counts from the sample's Fermi level, and so lies several eV lower, so it's the distances between the lines here, the substrate's included, that compare with one. A shift is this line less the other, so that a positive one is a higher binding energy. Its initial-state part is the change in the depth of the shell's Kohn–Sham level without a hole, and its final-state part is the rest, which is negative where the hole is better screened. Satellites, multiplets and vibrations are left out.", "method": "Plane-wave PAW DFT in VASP 6.6.1, in r²SCAN, HSE06 and PBEsol, all on that one structure, with a cutoff of 450 eV, real-space projectors, Gaussian smearing of 0.05 eV, a shifted 2×2 mesh, and the Coulomb kernel cut off across the vacuum. The PAW files are Si_GW, H, Hf_sv_GW, C and N_GW. Each energy is the difference of two self-consistent total energies, with and without the hole (ΔSCF). The hole is spherical and has no spin, and the rest of the core is frozen. The runs have no spin. The electron leaves the slab. Our own classical correction turns the thin slab, with a hole in every cell, into a thick solid with one hole. It treats the hole as a charge in a layered dielectric (after Komsa and Pasquarello, Phys. Rev. Lett. 110, 095505, 2013), whose permittivity is the slab's own answer to a field in r²SCAN. With a hole the bands' fillings are held, with few or no empty bands, so VASP's warnings of too few bands and of their order are expected. The energy is minimised until a step gains under 3 meV, or for at most 16 steps (twice, if those still gain over 30), in PBEsol from the ground state's orbitals, and then in each other functional from the last one's. That aims at the state which grows out of the ground state, though where the hole pulls an empty level down, electrons can drift into it. HSE06 took one point of that mesh, plus r²SCAN's change from there to the whole mesh. Charges are Bader's, from critic2, and count the hole's own. They're only a rough guide to a shift, since a hole makes its atom's basin swell, and the border between two atoms of one element moves easily. So a species' gain of Bader electrons overstates what the hole draws from the slab, most of all where its atom is bonded to the surface. A bond here is a distance within about 0.4 Å of the sum of two covalent radii.", "scale": "The calculation gives only differences, so each functional is made to match one measured line of each element, which no shift depends on: Hf 4f7/2 at 14.2 eV from the Fermi level in hafnium (as given by the X-Ray Data Booklet), with HSE06 made to match r²SCAN on HfCl4 gas instead; N 1s at 405.52 eV in NH3 gas (as given by Jana and Herbert, 2023); C 1s at 290.84 eV in CH4 gas (as given by Wang and Chong, 2025); Si 2p3/2 at 107.1 eV in SiH4 gas (our estimate from the 107.3 eV that Ozaki et al., 2016 give for Si 2p, which we take for the doublet's centre). ", "known_errors": "Our lab check was on bare and ended faces of Si, Ge, diamond and SiC, small organic molecules on Si and Ge, and bare III–V faces. r²SCAN missed 31 measured shifts between two lines of one element in one sample by 0.12 eV on average, or 25% of their mean size (HSE06 by 0.12 eV and PBEsol by 0.14 eV), and by 0.6 at most, and had the right sign in 24 of the 25 of 0.2 eV or more. It missed 6 distances between lines of unlike elements by 0.17 eV on average, or 0.06% (HSE06 by 0.16 eV and PBEsol by 0.24 eV), and by 0.3 at most. In a change of those from one species or surface to another it missed by 0.23 eV, or 25% of the changes' mean size. That met our own marks. It had no case like this one, with such a species on this sort of substrate, so these values' errors may be larger. A transition metal's own line in a compound is less sure: r²SCAN missed 6 measured shifts of Ti, Cr, Fe and Co between gases by 0.45 eV on average, or 18% (HSE06 by 0.30 eV). The scale of Hf is set in a metallic crystal, and carries over to other materials less well. On such scales r²SCAN's binding energies of gases were off from measurements by -0.1 to +0.1 eV for Sn, -1.2 to -0.3 eV for Ti, -1.1 to -0.3 eV for Cr, +0.3 to +0.4 eV for Fe and +0.2 to +0.9 eV for Co (at most 0.3%), and no other element was tested. A distance between such a line and another element's has that error too, and shifts between like compounds should be surer. On the molecules by which we chose the PAW files, r²SCAN's shifts differed on average from those of all-electron PySCF, whose whole core relaxes, by 0.04 eV for Hf (2%; 3 molecules; 0.25 eV in the final-state part alone), 0.04 eV for N (1%; 8 molecules; 0.02 eV in the final-state part alone), 0.05 eV for C (1%; 10 molecules; 0.03 eV in the final-state part alone) and 0.18 eV for Si (7%; 6 molecules; 0.11 eV in the final-state part alone). In tests on a few insulators and semiconductors, a line moved by 0.03 eV on average and 0.16 at most with the holes twice as far apart, at the same coverage (21 holes, in PBEsol); by 0.03 eV on average and 0.10 at most with a thicker slab (9 holes, in PBEsol); by 0.01 eV on average and 0.08 at most with a finer k-mesh (15 holes, in PBEsol); by 0.03 eV on average and 0.13 at most with a cutoff of 600 eV and exact projectors (9 holes, in r²SCAN). No shift of a surface species from a free molecule was checked against measurements, and such a one also has the error of the face's vacuum level. The lines are for this coverage, and include the field of the species in the other cells. In three PBEsol tests outside metals, a quarter of the coverage moved a line by 0.14 to 0.37 eV, or 14 to 27% of the species' change to the vacuum level. A line also depends on its structure: bonds 0.02 Å shorter moved one molecule's Hf 4f by 0.22 eV.", "substrate": {"about": "Its own lines are of a hole on one atom near the clean slab's middle, which is only 4 Å under its outermost atoms, moved by their initial-state shifts to the mean of that element's atoms there.", "binding_energy_eV": {"Si 2p3/2": {"r²SCAN": 103.85, "HSE06": 103.91, "PBEsol": 103.99}}, "standard_deviation_of_those_atoms'_levels_in_r²SCAN_eV": {"Si": 0.17}, "electronic_permittivity_in_the_slab's_middle_in_r²SCAN": 11.3, "change_of_the_vacuum_level_from_the_clean_face's_in_r²SCAN_eV": -0.88}, "lines": [{"line": "Hf 4f7/2", "atom": "Hf1", "which_is": "Hf in C9H24HfN3, bonded to 3 N, and to Si of the surface", "atoms_like_it_with_itself": 1, "bond_lengths_ang": {"N": [2.0, 2.0, 2.0], "surface Si": [2.8]}, "height_over_the_clean_face's_outermost_heavy_atom_ang": 2.8, "binding_energy_eV": {"r²SCAN": 20.04, "HSE06": 19.99, "PBEsol": 19.78}, "shifts": [{"from": "free Hf(NEtMe)4's Hf bonded to 4 N", "eV": {"r²SCAN": -0.09, "HSE06": -0.14, "PBEsol": -0.08}, "initial-state_part_in_r²SCAN_eV": 1.24, "final-state_part_in_r²SCAN_eV": -1.33}], "in_r²SCAN": {"bader_charge_without_and_with_the_hole_e": [2.15, 1.99], "species'_gain_of_bader_electrons_with_the_hole": 0.43, "correction_for_the_hole's_images_already_included_eV": 3.1}}, {"line": "N 1s", "atom": "N2", "which_is": "N in C9H24HfN3, bonded to 2 C and Hf", "atoms_like_it_with_itself": 3, "bond_lengths_ang": {"C": [1.45, 1.45], "Hf": [2.0]}, "height_over_the_clean_face's_outermost_heavy_atom_ang": 3.3, "binding_energy_eV": {"r²SCAN": 402.74, "HSE06": 402.78, "PBEsol": 402.9}, "shifts": [{"from": "free Hf(NEtMe)4's N bonded to 2 C and Hf", "eV": {"r²SCAN": -0.01, "HSE06": -0.03, "PBEsol": -0.03}, "initial-state_part_in_r²SCAN_eV": 1.22, "final-state_part_in_r²SCAN_eV": -1.23}], "in_r²SCAN": {"bader_charge_without_and_with_the_hole_e": [-1.29, -1.2], "species'_gain_of_bader_electrons_with_the_hole": 0.2, "range_of_the_like_atoms'_initial-state_shifts_from_this_one_eV": [-0.02, 0.05], "correction_for_the_hole's_images_already_included_eV": 3.16}}, {"line": "C 1s", "atom": "C3", "which_is": "C in C9H24HfN3, bonded to 3 H and N", "atoms_like_it_with_itself": 3, "bond_lengths_ang": {"H": [1.1, 1.1, 1.1], "N": [1.45]}, "height_over_the_clean_face's_outermost_heavy_atom_ang": 2.5, "binding_energy_eV": {"r²SCAN": 290.36, "HSE06": 290.37, "PBEsol": 290.29}, "shifts": [{"from": "free Hf(NEtMe)4's C bonded to 3 H and N (the mean of 4 such atoms, at 290.79 eV in r²SCAN, which lie from 290.73 to 290.92)", "eV": {"r²SCAN": -0.42, "HSE06": -0.45, "PBEsol": -0.47}, "initial-state_part_in_r²SCAN_eV": 0.96, "final-state_part_in_r²SCAN_eV": -1.38}], "in_r²SCAN": {"bader_charge_without_and_with_the_hole_e": [0.5, -0.78], "species'_gain_of_bader_electrons_with_the_hole": 0.14, "range_of_the_like_atoms'_initial-state_shifts_from_this_one_eV": [-0.16, 0.1], "correction_for_the_hole's_images_already_included_eV": 3.07}}, {"line": "C 1s", "atom": "C4", "which_is": "C in C9H24HfN3, bonded to 2 H, N and C", "atoms_like_it_with_itself": 3, "bond_lengths_ang": {"H": [1.09, 1.1], "N": [1.45], "C": [1.53]}, "height_over_the_clean_face's_outermost_heavy_atom_ang": 4.8, "binding_energy_eV": {"r²SCAN": 290.8, "HSE06": 290.81, "PBEsol": 290.79}, "shifts": [{"from": "free Hf(NEtMe)4's C bonded to 2 H, N and C", "eV": {"r²SCAN": -0.02, "HSE06": -0.05, "PBEsol": -0.04}, "initial-state_part_in_r²SCAN_eV": 1.01, "final-state_part_in_r²SCAN_eV": -1.03}], "in_r²SCAN": {"bader_charge_without_and_with_the_hole_e": [0.47, -0.72], "species'_gain_of_bader_electrons_with_the_hole": 0.16, "range_of_the_like_atoms'_initial-state_shifts_from_this_one_eV": [-0.03, 0.11], "correction_for_the_hole's_images_already_included_eV": 3.37}}, {"line": "C 1s", "atom": "C5", "which_is": "C in C9H24HfN3, bonded to 3 H and C", "atoms_like_it_with_itself": 3, "bond_lengths_ang": {"H": [1.09, 1.09, 1.09], "C": [1.53]}, "height_over_the_clean_face's_outermost_heavy_atom_ang": 5.4, "binding_energy_eV": {"r²SCAN": 290.09, "HSE06": 290.09, "PBEsol": 290.09}, "shifts": [{"from": "free Hf(NEtMe)4's C bonded to 3 H and C", "eV": {"r²SCAN": -0.01, "HSE06": -0.03, "PBEsol": -0.01}, "initial-state_part_in_r²SCAN_eV": 0.92, "final-state_part_in_r²SCAN_eV": -0.93}], "in_r²SCAN": {"bader_charge_without_and_with_the_hole_e": [-0.05, -1.08], "species'_gain_of_bader_electrons_with_the_hole": 0.15, "range_of_the_like_atoms'_initial-state_shifts_from_this_one_eV": [-0.03, 0.02], "correction_for_the_hole's_images_already_included_eV": 3.52}}, {"line": "Si 2p3/2", "atom": "Si6", "which_is": "surface Si bonded to 3 Si, and to Hf of the species", "atoms_like_it_with_itself": 1, "bond_lengths_ang": {"Si": [2.37, 2.38, 2.43], "species Hf": [2.8]}, "height_over_the_clean_face's_outermost_heavy_atom_ang": 0.2, "binding_energy_eV": {"r²SCAN": 103.51, "HSE06": 103.61, "PBEsol": 103.69}, "shifts": [{"from": "the substrate's own line", "eV": {"r²SCAN": -0.34, "HSE06": -0.3, "PBEsol": -0.3}, "initial-state_part_in_r²SCAN_eV": -0.39, "final-state_part_in_r²SCAN_eV": 0.05}], "in_r²SCAN": {"bader_charge_without_and_with_the_hole_e": [-0.22, -1.36], "correction_for_the_hole's_images_already_included_eV": 2.68}}], "agreement_of_the_functionals": {"shifts_whose_sign_they_agree_on": 2, "shifts_whose_sign_they_disagree_on": 0, "other_shifts_within_0.1_eV_of_zero_in_one_or_more": 4, "their_mean_span": "0.04 eV, or 25% of the shifts' mean size"}, "clean_face's_top_atoms'_binding_energies_in_r²SCAN_eV": ["Si bonded to H and 3 Si, 0.0 Å deep: 104.12", "Si bonded to 4 Si, 1.2 Å deep: 103.87"], "structure": {"about": "In Å, with z along the outward normal. The atoms with lines are numbered, and the rest of the species and the slab's nearest atoms follow.", "cell_ang": [[10.872, 0.0, 0.0], [0.0, 10.872, 0.0], [0.0, 0.0, 26.0]], "atoms": ["Hf1 0.00 0.00 0.00", "N2 -1.70 -0.95 0.48", "C3 -2.81 -0.38 -0.27", "C4 2.52 -0.10 1.95", "C5 -2.91 -1.49 2.59", "Si6 0.80 -0.46 -2.64", "C 3.88 0.00 1.27", "N 1.50 -0.71 1.12", "C 1.58 -2.17 1.08", "H 3.80 0.62 0.37", "H 4.25 -0.98 0.96", "H 4.62 0.45 1.93", "H 2.61 -0.66 2.89", "H 2.18 0.90 2.23", "H 2.56 -2.52 0.73", "H 0.84 -2.58 0.38", "H 1.39 -2.61 2.06", "C 1.57 3.60 0.87", "C 0.86 2.69 -0.12", "N -0.27 1.94 0.41", "C -1.29 2.75 1.04", "H 1.88 3.06 1.76", "H 0.92 4.42 1.17", "H 2.46 4.04 0.40", "H 0.55 3.28 -1.00", "H 1.59 1.96 -0.52", "H -2.18 2.14 1.22", "H -1.58 3.60 0.41", "H -0.96 3.15 2.01", "C -2.09 -2.00 1.40", "H -3.13 -2.31 3.27", "H -3.86 -1.07 2.26", "H -2.36 -0.72 3.13", "H -2.66 -2.77 0.87", "H -1.18 -2.47 1.78", "H -3.54 0.14 0.37", "H -3.35 -1.14 -0.84", "H -2.45 0.37 -1.00", "H 3.34 2.63 -1.44", "H -2.19 -2.91 -1.43", "H 8.36 2.83 -1.45", "H 2.99 -2.62 -1.46", "Si -0.89 -1.41 -4.01", "Si 1.76 1.25 -3.98", "H 5.62 0.18 -1.44", "H 11.09 5.61 -1.42", "Si 2.53 -2.17 -2.81", "Si 3.59 2.22 -2.86", "Si -1.85 -3.22 -2.84", "Si 10.73 5.96 -2.84", "Si 8.00 3.23 -2.84", "Si 5.28 0.52 -2.85", "Si 7.08 1.44 -4.06", "Si 9.80 4.15 -4.04"]}, "run_times": ["the ground state of a slab in VASP, in PBEsol and then r²SCAN, with its answer to a field (116 atoms): 1,237 s on 16 vCPUs (AMD EPYC).", "the ground state of a slab in VASP, in PBEsol and then r²SCAN and then HSE06 (116 atoms): 2,069 s on 16 vCPUs (AMD EPYC).", "a core hole of a slab in VASP, in PBEsol and then r²SCAN, 6 runs (116 atoms): 299 to 392 s each on 16 vCPUs (AMD EPYC, Intel Xeon).", "a core hole of a slab in VASP, in PBEsol and then r²SCAN and then HSE06, 6 runs (116 atoms): 465 to 844 s each on 16 vCPUs (AMD EPYC, Intel Xeon)."]}